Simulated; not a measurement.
{"formula": "Y2Pt", "space_group": "Pnma", "property": "vacancy", "of": {"defect": "Y vacancy", "site": ["Y", "4c", 0.0085, 0.25, 0.166], "charge": 0}, "method": {"name": "r²SCAN supercell, relaxed in a fixed cell", "program": "dft", "known_error": "In 25 pure metals the vacancy's energy was 0.3 eV from the measured one on average and up to 1.1 eV off; no alloy or metallic compound was checked, and of magnetic compounds only two oxides, whose O vacancies were 0.3 and 0.9 eV too high."}, "notes": ["It is in a supercell of 48 atoms that repeats every 11.3 Å.", "In the compound the chemical potential of Y is at most its element's, and wherever it is lower, the vacancy costs less by as much.", "An element's sites are numbered in the order in which the structure lists them.", "The values leave out spin–orbit coupling."], "values": {"formation_energy_with_its_atom_put_in_its_element_eV": 1.85, "the_same_with_no_atom_moved_eV": 2.83, "element_as": "hcp Y (space group P6_3/mmc, ferromagnetic in r²SCAN, unlike the real metal; the moments lower that metal by about 40 meV per Y atom)", "change_of_net_moment_muB": 0.0}, "structure": {"cell": {"a": 7.151, "b": 4.802, "c": 8.8}, "sites": [["Y", "4c", 0.0085, 0.25, 0.166], ["Y", "4c", 0.1428, 0.25, 0.5826], ["Pt", "4c", 0.2412, 0.25, 0.9083]], "relaxed_in": "r²SCAN", "starting_structure": "a calculated one from the Materials Project"}, "ground_state": {"method": "r²SCAN", "program": "dft", "energy_above_hull_meV_per_atom": 0, "magnetic_order": "none"}, "notes_on_the_results": {"notes": ["Of the sites that DFT relaxed, the cheapest is Y1.", "Relaxing moves the nearest atoms: 3 Pt by between 0.23 Å inwards and 0.31 Å outwards. The only distance that shortens by 0.4 Å or more, to under 3.6 Å, is Pt–Y, from 4.28 to 3.06 Å. One further Y atom moves by 1.0 Å.", "A learned potential (PET-OMat) gave DFT its first guesses, and found no other low minimum by pushing the atoms around this vacancy. From the undistorted crystal, DFT reached the same energy. Also relaxed: Y2, at the same energy (its largest move is Y's 2.39 Å and its shortest new contact is Pt–Y at 3.17 Å)."]}, "run_times": {"this_property": ["The learned potential PET-OMat, relaxations of a supercell with a vacancy (47 atoms, 2 defect positions): 52 s on 16 vCPUs (AMD EPYC).", "r²SCAN relaxation in a fixed cell, 5 runs (16 k-points): from 50 s (47 atoms, 5 steps) to 1.7 min (47 atoms, 9 steps) on 16 vCPUs (AMD EPYC), summing to 6.1 min.", "r²SCAN single point, 13 runs: from 14 s (12 atoms, 500 k-points) to 2.6 min (47 atoms, 5×5×5 k-mesh) on 16 vCPUs, summing to 20 min.", "r²SCAN single point (12 atoms, 64 k-points): 13 s on 4 vCPUs (AMD EPYC).", "Together these used 7.3 vCPU-hours.", "Its runs, timed or not, include those on the perfect crystal, but not any shared ones behind its element's energy."]}}